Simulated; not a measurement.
{"formula": "TlSbSe2", "space_group": "P2_1/m", "property": "Bader charges", "method": {"name": "r²SCAN+rVV10, with Bader's analysis of the density", "program": "our DFT code", "known_error": "In our tests on over 100 crystals, our DFT code's and VASP's mean charges of an element differed by 0.01 e in the median, and by about 0.3 e at most, in perchlorates, where our DFT code's match a calculation with all the electrons."}, "notes": ["Sites are numbered by element in the order of the structure's list, and are given only where an element's atoms differ by 0.05 e or more.", "A Bader charge is not an oxidation state: in a salt it's usually smaller, and in an alloy it also counts how the atoms share the space.", "Our own script averages the atoms' charges, and gives any maximum of the density on a bond between two like atoms of a non-metal or metalloid to those atoms.", "The values leave out spin–orbit coupling.", "The remaining notes are on the crystal's structure and ground state.", "Without spin–orbit coupling, a narrow gap in r²SCAN+rVV10 of a compound of Sb, Te, Hg or Tl can be too wide as well as too narrow."], "values": {"mean_charges_e": {"Tl": 0.54, "Sb": 0.98, "Se": -0.76}, "charges_of_unlike_sites_e": {"Se1": -0.75, "Se2": -0.8, "Se3": -0.77, "Se4": -0.73}, "mean_basin_volumes_Å3": {"Tl": 28.4, "Sb": 23.6, "Se": 30.1}}, "structure": {"cell": {"a": 9.125, "b": 4.1, "c": 12.734, "beta": 109.8}, "sites": [["Tl", "2e", 0.0551, 0.25, 0.3558], ["Tl", "2e", 0.6862, 0.25, 0.1416], ["Sb", "2e", 0.1876, 0.25, 0.1106], ["Sb", "2e", 0.5818, 0.25, 0.3894], ["Se", "2e", 0.0603, 0.25, 0.8954], ["Se", "2e", 0.2073, 0.25, 0.6067], ["Se", "2e", 0.6065, 0.25, 0.8852], ["Se", "2e", 0.6541, 0.25, 0.6049]], "relaxed_in": "r²SCAN+rVV10", "starting_structure": "a measured one from the Crystallography Open Database"}, "ground_state": {"method": "r²SCAN+rVV10", "program": "our DFT code", "energy_above_hull_meV_per_atom": 0, "magnetic_order": "none"}, "notes_on_the_results": {"notes": ["The remaining notes are on the crystal's structure and ground state.", "The crystal's relaxation began in space group P2_1 with 16 atoms in the primitive cell, and ended within 0.03 Å of the higher symmetry of space group P2_1/m."]}, "run_times": {"this_property": ["Our DFT code, r²SCAN+rVV10 single point with Bader charges (16 atoms, 96 k-points): 35 s on 16 vCPUs (AMD EPYC)."]}}